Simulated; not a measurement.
{"material": "I4/mmm Gd₂BiO₂(001) on Pm-3m Cu₃Au(100)", "family": "joints between two conductors", "design": {"substrate": "Cu3Au", "film": "Gd2BiO2", "fit": 1}, "method": "One abrupt interface between two stoichiometric slabs in vacuum, at 0 K, with the film strained to the substrate. Indices are on the axes of each space group's standard setting. Each crystal was relaxed beforehand in r²SCAN+rVV10 in VASP. The learned potential PET-MAD ranked its faces and endings, and with D3 chose the arrangement, and but for magnetic metals and some other magnets set the film's thinning and inner displacements and each slab's far face, which DFT holds as they are. r²SCAN+rVV10 in our DFT code (PAW, 480 eV, dipole correction) relaxed up to 6 Å on each side of the interface, and the same atoms of each slab alone, for up to three pairs of endings. The values are those of the pair with the highest work of separation less the cost of its two cuts, which is the potential's less what the bare slabs gain in DFT.", "check_against_measurements": {"summary": "The works were compared with published values for 30 pairs. The 6 pairs of solid elements, whose values rest on estimated surface energies, were 0.27 J/m² off (root mean square), but the 24 of a metal on a carbide, nitride or boride, mostly measured as liquid drops and then raised by 28% (the median by which the solid metals' calculated surface energies exceed their liquids' measured surface tensions), were 1.3 J/m² too high on average, and their differences hardly beat predicting none (1.15 against 1.26 J/m²). The work functions of 41 faces, nearly all of elements, were 0.31 eV off, and 0.11 eV too low on average. Works between other compounds, and the distance, are unchecked. About a fifth of the library was added after this comparison: most of its magnets, ordered alloys and semimetals, every crystal of over 24 atoms, and those with Pr, Nd or a noble gas.", "properties": {"work of separation": {"bar": "missed, with an error in a change of 1.18 J/m², against a bar of 0.45 and 1.44 for predicting no change", "least_change_taken_as_resolved": "1.45 J/m²"}, "contact potential": {"bar": "missed, with an error in a change of 0.41 eV, against a bar of 0.30 and 0.82 for predicting no change", "least_change_taken_as_resolved": "0.45 eV"}}}, "known_limit": "Where our DFT code holds a lanthanide's 4f shell in the core, it uses pslibrary's PAW files with an added f projector. That projector was set by agreement with VASP, so a repeat in VASP isn't wholly independent.", "warnings": ["The 4f electrons of Gd are held in the core, as for a trivalent atom, by pslibrary's PAW files with an added f projector that was set by agreement with VASP.", "Nothing tests how far the two crystals would react in time, or whether this interface could be grown. Other faces, endings or oxygen contents can give very different values."], "substrate": {"formula": "Cu3Au", "space_group": "Pm-3m", "lattice_lengths_A": [3.726, 3.726, 3.726], "face": "(100)", "cells_in_the_ending": 1, "outer_planes_before_relaxing": "CuAu, Cu₂ at 1.9 Å", "on_the_relaxed_bare_face": "each element's outermost atom lies at a depth of 0.0 Å for Au and 0.1 Å for Cu", "bare_work_function_eV": 4.93}, "film": {"formula": "Gd2BiO2", "space_group": "I4/mmm", "lattice_lengths_A": [3.882, 3.882, 13.511], "face": "(001)", "cells_in_the_ending": 1, "outer_planes_before_relaxing": "Gd, O₂ at 1.1 Å, Gd at 2.3 Å", "on_the_relaxed_bare_face": "each element's outermost atom lies at a depth of 0.0 Å for Gd, 1.1 Å for O and 4.5 Å for Bi", "note": "The lattice lengths are the unstrained crystal's, and the bare levels the strained film's.", "bare_work_function_eV": 4.12}, "fit": "1 cell of Gd₂BiO₂(001) on 1 of Cu₃Au(100), with [100] along [010], in 13.9 Å² and 26 atoms; the film is strained by −4.0% and −4.0% in the plane and +2.9% along its normal", "values": {"work_of_separation_J_per_m2": 3.13, "shortest_distance_across_A": 3.09, "contact_potential_eV": -0.81}, "standard_errors": {}, "definitions": {"work_of_separation_J_per_m2": "The energy to part the interface into two relaxed slabs, with the film still strained.", "shortest_distance_across_A": "The shortest distance between an atom of the substrate and one of the film.", "contact_potential_eV": "The film's work function less the substrate's, on the bare faces that join."}, "search": ["the learned potential PET-MAD, with D3's dispersion, relaxed 32 placings of 4 pairs of endings, and has a work of separation of 3.26 J/m² for this one", "Cu₃Au ends, before relaxing and in one cell of its face, in CuAu, Cu₂ at 1.9 Å", "Gd₂BiO₂ ends, before relaxing and in one cell of its face, in Gd, O₂ at 1.1 Å, Gd at 2.3 Å", "the potential has no spin, and was given Y in place of Gd"], "other_endings": ["in the same DFT with Cu₃Au ending in Cu₂, CuAu at 1.9 Å, which ranks 0.24 J/m² behind: contact potential −0.48 eV and work of separation 2.89 J/m², with a bare work function of 4.59 eV for Cu₃Au and Gd–Cu nearest across (its joined cell's furthest atom, of Au, moved 0.03 Å)", "in the same DFT with Cu₃Au ending in Cu₂, CuAu at 1.9 Å and Gd₂BiO₂ ending in Bi, Gd at 2.3 Å, which ranks 0.94 J/m² behind: contact potential +0.67 eV and work of separation 2.20 J/m², with a bare work function of 4.59 eV for Cu₃Au, a bare work function of 5.27 eV for Gd₂BiO₂ and Bi–Cu nearest across (its joined cell's furthest atom, of Gd, moved 0.10 Å)"], "bonding": "shortest distance across 3.09 Å (Gd–Au, the film's atom first); contacts within 1.17 times their covalent radii and 0.7 Å of both atoms' shortest: Gd–Au 14.4 per nm² at 3.09 Å, Gd–Cu 14.4 per nm² at 3.21–3.23 Å", "structure": {"cell_A": [[3.726, 0.0, 0.0], [0.0, 3.726, 0.0], [0.0, 0.0, 40.32]], "symbols": "Cu Cu Cu Au Cu Cu Cu Au Cu Cu Cu Au Cu Cu Cu Au Bi Gd O O Gd Bi Gd O O Gd", "substrate_atoms": 16, "positions_from_the_learned_potential_A": [[3.72, 1.86, 6.65], [1.86, 3.72, 6.65], [1.86, 1.86, 8.45], [3.73, 3.73, 8.46], [3.72, 1.86, 10.32], [1.86, 3.72, 10.32], [1.86, 1.86, 12.17], [0.0, 0.0, 12.17], [0.0, 1.86, 14.03], [1.86, 0.0, 14.03], [1.86, 1.86, 15.88], [0.0, 3.73, 15.88], [0.0, 1.87, 17.72], [1.87, 3.72, 17.73], [1.87, 1.87, 19.48], [0.01, 0.01, 19.63], [1.88, 3.73, 33.67], [0.01, 1.87, 31.2], [1.88, 1.87, 30.01], [0.01, 0.0, 30.01], [1.88, 0.0, 28.89], [0.02, 1.87, 26.62], [1.88, 0.01, 24.38], [0.02, 0.01, 23.22], [1.88, 1.87, 23.19], [0.02, 1.87, 22.07]], "relaxed_positions_A": [[3.72, 1.86, 6.65], [1.86, 3.72, 6.65], [1.86, 1.86, 8.45], [3.73, 3.73, 8.46], [3.72, 1.86, 10.32], [1.86, 3.72, 10.32], [1.86, 1.86, 12.17], [0.0, 0.0, 12.17], [0.0, 1.86, 14.03], [1.86, 0.0, 14.03], [1.86, 1.86, 15.92], [0.0, 3.73, 15.87], [0.0, 1.86, 17.73], [1.86, 3.73, 17.75], [1.87, 1.86, 19.5], [0.0, 0.0, 19.66], [1.87, 3.73, 33.83], [0.01, 1.87, 31.36], [1.87, 1.87, 30.18], [0.01, 0.0, 30.18], [1.87, 0.0, 29.05], [0.02, 1.87, 26.79], [1.88, 0.0, 24.51], [0.02, 0.0, 23.33], [1.88, 1.87, 23.29], [0.02, 1.87, 22.13]], "largest_force_eV_per_A": 0.013}, "run_times": ["structure search with the learned potential PET-MAD and D3 (26 atoms): 64 s on 16 vCPUs (AMD EPYC).", "r²SCAN+rVV10 relaxation of a slab in our DFT code, 5 runs (10 to 26 atoms): 41 to 230 s each on 16 vCPUs (Intel Xeon).", "r²SCAN+rVV10 single point of a slab in our DFT code, 5 runs (10 to 26 atoms): 28 to 257 s each on 16 vCPUs (Intel Xeon).", "r²SCAN+rVV10 relaxation of a slab in our DFT code, 2 runs (16 atoms): 16 to 22 s each on 16 vCPUs (AMD EPYC).", "r²SCAN+rVV10 single point of a slab in our DFT code, 2 runs (16 atoms): 23 to 46 s each on 16 vCPUs (AMD EPYC, Intel Xeon)."]}